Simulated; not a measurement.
{"formula": "CaV4O9", "space_group": "P4/n", "property": "vacancy", "of": {"defect": "O vacancy", "site": ["O", "8g", 0.0005, 0.3225, 0.5557], "charge": 0}, "method": {"name": "r²SCAN+U (U = 1 eV on V) supercell, relaxed in a fixed cell", "program": "dft"}, "notes": ["It is in an antiferromagnetic supercell of 112 atoms that repeats every 11.7 Å.", "With a U, the energy of elemental O has a shift that is fitted to measured formation enthalpies.", "In the compound the chemical potential of O is at most its element's, and wherever it is lower, the vacancy costs less by as much.", "Only the neutral defect was calculated, though in a crystal with a gap a charged one may cost less.", "An element's sites are numbered in the order in which the structure lists them.", "The remaining notes are on the crystal's structure and ground state.", "r²SCAN+U can choose the wrong magnetic order, or give one to a crystal that really has none.", "A U can give moments to a compound with one d electron that really has none, as it does the metal SrVO₃, and VO₂, whose ions really pair."], "caution": "The crystal's structure or ground state is in some doubt; see the notes after the results.", "structure": {"origin_choice": 2, "cell": {"a": 8.302, "c": 5.012}, "sites": [["Ca", "2c", 0.25, 0.25, 0.3363], ["V", "8g", 0.0366, 0.6589, 0.1304], ["O", "2a", 0.25, 0.75, 0], ["O", "8g", 0.0005, 0.3225, 0.5557], ["O", "8g", 0.0435, 0.1431, 0.0338]], "relaxed_in": "r²SCAN+U (U = 1 eV on V)", "starting_structure": "a measured one from the Crystallography Open Database"}, "values": {"formation_energy_with_its_atom_put_in_its_element_eV": 4.89, "element_as": "O₂'s fitted energy", "change_of_net_moment_muB": 2.0}, "ground_state": {"method": "r²SCAN+U", "program": "dft", "energy_above_hull_meV_per_atom": 8, "magnetic_order": "antiferromagnetic", "kind_of_order_is_decided_in_this_method": false}, "notes_on_the_results": {"notes": ["Of the sites that DFT relaxed, the cheapest is O2.", "Relaxing moves the nearest atom, V, by 0.14 Å inwards. The distances that shorten by 0.4 Å or more, to under 3.6 Å, are 1 O–V from 3.45 to 1.90 Å, 1 O–V from 3.96 to 3.48 Å, 1 O–V from 4.38 to 3.57 Å, 1 O–O from 3.53 to 2.87 Å and 1 O–O from 4.33 to 3.29 Å. One further O atom moves by 1.3 Å.", "The crystal's gap in r²SCAN+U is 2.33 eV, and the vacancy leaves 1.0 electrons in it, about 0.6 eV above the valence band, and 1.0 empty states in it, about 2.0 eV above the valence band. Further filled levels lie up to about 0.2 eV above the valence band.", "Taken as a simple anion's, the vacancy frees two electrons. A U can hold them on single atoms, so relaxations were started with them on chosen atoms, and with none chosen. In the lowest, they go mainly to 1 V at 1.6 Å and 1 V at 3.7 Å from the empty site. The moment within those atoms' spheres is 1.5 μB, against 0.7 in the crystal. Every start ended in that state. Other placements may be lower.", "A learned potential (PET-OMat) gave DFT its first guess, and found no other low minimum by pushing the atoms around this vacancy. Further sites were relaxed only with that potential, which puts O3 and O1 higher, though it can misrank them.", "The remaining notes are on the crystal's structure and ground state.", "Learned potentials relaxed some other structures of this formula and put them higher, and DFT didn't calculate them, so one may still be lower.", "The magnetic order is undecided, since the lowest states are too close to rank with confidence."]}, "run_times": {"this_property": ["The learned potential PET-OMat, relaxations of a supercell with a vacancy (111 atoms, 3 defect positions): 6.8 min on 16 vCPUs (AMD EPYC).", "r²SCAN+U relaxation in a fixed cell, 4 runs (9 k-points, spin-polarised): from 3.7 min (112 atoms, 5 steps) to 7.3 min (111 atoms, 9 steps) on 16 vCPUs (AMD EPYC), summing to 24 min.", "r²SCAN+U single point, 2 runs (56 atoms, spin-polarised): 31 s (18 k-points) and 76 s (32 k-points) on 4 vCPUs (Intel Xeon).", "r²SCAN+U single point (111 atoms, 16 k-points, spin-polarised): 3.0 min on 16 vCPUs (AMD EPYC).", "Together these used 9.0 vCPU-hours.", "Its runs, timed or not, include those on the perfect crystal, but not any shared ones behind its element's energy."]}}